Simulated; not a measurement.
{"formula": "Sr2Mn2OSe2F2", "space_group": "I4/mmm", "property": "refractive index and optical absorption", "method": {"name": "r²SCAN by independent particles, moved to HSE06's gap, without excitons, local fields, phonons or spin–orbit coupling", "program": "dft", "known_error": "We have no test on magnets, and in our tests on 54 other crystals with direct gaps over 1.2 eV, it missed the refractive index measured below the gap by 3% on average."}, "notes": ["In a magnet one shift for all transitions is crude, and those within an ion's own shell, which colour many such crystals, are missing.", "The onsets share the error of HSE06's gap. In our tests on 44 magnetic insulators of 3d metals, HSE06 missed the measured gap, mostly an edge of absorption, by 0.7 eV on average, and was usually too wide.", "The remaining notes are on the crystal's structure and ground state.", "r²SCAN can choose the wrong magnetic order, or give one to a crystal that really has none."], "caution": "The crystal's structure or ground state is in some doubt; see the notes after the results.", "values": {"refractive_index_at_long_wavelengths": 2.13, "electronic_permittivity": 4.53, "refractive_index_at_589_nm": 2.21, "refractive_index_at_589_nm_by_polarisation": {"across c": 2.25, "along c": 2.13}, "birefringence_at_long_wavelengths": 0.092, "birefringence_at_589_nm": 0.123, "abbe_number": 17, "onset_of_direct_absorption_at_1_per_μm_eV": 3.26, "onset_above_band_gap_eV": 0.51, "onset_of_direct_absorption_at_10_per_μm_eV": 3.56, "direct_absorption_at_589_nm_per_μm": 0, "efficiency_of_an_ideal_solar_cell_0.5_μm_thick_by_direct_absorption_percent": 2.1}, "structure": {"cell": {"a": 4.128, "c": 18.979}, "sites": [["Sr", "4e", 0, 0, 0.1768], ["Mn", "4c", 0, 0.5, 0], ["O", "2a", 0, 0, 0], ["Se", "4e", 0, 0, 0.4002], ["F", "4d", 0, 0.5, 0.25]], "relaxed_in": "r²SCAN", "starting_structure": "a calculated one from the Materials Cloud three-dimensional crystals database, as copied in the data set Massive Atomic Diversity"}, "ground_state": {"method": "r²SCAN", "program": "dft", "energy_above_hull_meV_per_atom": 0, "magnetic_order": "antiferromagnetic"}, "notes_on_the_results": {"notes": ["Every transition is moved up by 1.46 eV, which makes the least direct gap 3.11 eV, as in HSE06. The band gap in HSE06 is 2.74 eV, and without phonons nothing is absorbed between the two.", "The transition across r²SCAN's least direct gap is forbidden or nearly so: its Kane energy 2|p|²/m is under 0.01 eV. The first transition at that point whose mean Kane energy is 1 eV or more lies 1.69 eV higher.", "Some polarisation reaches 1 per μm at 3.25 eV, and at 4.04 eV all of them do, a spread of 0.79 eV. By axis, it is first reached at 3.25 eV across c and 4.04 eV along c.", "Up to 10 eV, the mean ε₂, smoothed, has peaks of 1.3 at 3.6 eV, 6.2 at 6.1 eV, 6.0 at 7.9 eV and 5.5 at 8.9 eV.", "Sunlight (AM1.5G) offers 3.6 mA/cm² above the band gap of 2.74 eV, of which a film 500 nm thick on a mirror, with no reflection at its front, absorbs 0.9 by direct transitions. With only the radiative loss of a perfect absorber with that gap, a film's efficiency would be 2.1%. With so indirect a gap a real film also absorbs with a phonon's help, as silicon does, and could be far more efficient.", "The remaining notes are on the crystal's structure and ground state.", "Without a U, the gap in r²SCAN of a compound with moments on an open d shell can be several times too narrow."]}, "run_times": {"this_property": ["HSE06 single point with band energies (18 atoms, 36 k-points, bands at 2 k-points, spin-polarised): 3.2 min on 16 vCPUs (AMD EPYC).", "r²SCAN single point with independent-particle optics, 2 runs (18 atoms, 128 k-points, spin-polarised): 23 s (1 k-point for the optics, 68 empty bands) and 7.7 min (105 empty bands) on 16 vCPUs (AMD EPYC).", "Together these used 3.0 vCPU-hours."]}}